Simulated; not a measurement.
{"formula": "C20H20Br4I2N4", "space_group": "P-1", "property": "Bader charges", "method": {"name": "r²SCAN+rVV10, with Bader's analysis of the density", "program": "our DFT code", "known_error": "In our tests on over 100 crystals, our DFT code's and VASP's mean charges of an element differed by 0.01 e in the median, and by about 0.3 e at most, in perchlorates, where our DFT code's match a calculation with all the electrons."}, "notes": ["Sites are numbered by element in the order of the structure's list, and are given only where an element's atoms differ by 0.05 e or more.", "A Bader charge is not an oxidation state: in a salt it's usually smaller, and in an alloy it also counts how the atoms share the space.", "Our own script averages the atoms' charges, and gives any maximum of the density on a bond between two like atoms of a non-metal or metalloid to those atoms.", "The values leave out spin–orbit coupling.", "The remaining notes are on the crystal's structure and ground state.", "In a crystal of molecules, the gap in r²SCAN+rVV10 was typically 35 to 45% narrower than by G₀W₀ in our tests."], "structure": {"cell": {"a": 8.21, "b": 9.26, "c": 9.657, "alpha": 101.79, "beta": 108.66, "gamma": 113.31}, "sites": [["C", "2i", 0.0662, 0.3844, 0.0119], ["C", "2i", 0.0578, 0.882, 0.6989], ["C", "2i", 0.1258, 0.376, 0.5366], ["C", "2i", 0.1374, 0.6776, 0.0694], ["C", "2i", 0.127, 0.8752, 0.4634], ["C", "2i", 0.1602, 0.4738, 0.6867], ["C", "2i", 0.2014, 0.5593, 0.0801], ["C", "2i", 0.2428, 0.4624, 0.4689], ["C", "2i", 0.3008, 0.6439, 0.7568], ["C", "2i", 0.3785, 0.6333, 0.5494], ["H", "2i", 0.0672, 0.107, 0.2932], ["H", "2i", 0.0308, 0.854, 0.3439], ["H", "2i", 0.0764, 0.4187, 0.7467], ["H", "2i", 0.0984, 0.818, 0.7762], ["H", "2i", 0.1835, 0.009, 0.7432], ["H", "2i", 0.2299, 0.8301, 0.456], ["H", "2i", 0.2294, 0.3974, 0.3557], ["H", "2i", 0.2129, 1.0114, 0.5326], ["H", "2i", 0.3297, 0.7205, 0.8725], ["H", "2i", 0.469, 0.7009, 0.4982], ["N", "2i", 0.011, 0.7915, 0.5377], ["N", "2i", 0.4083, 0.7254, 0.6906], ["I", "2i", 0.3448, 0.9468, 0.1756], ["Br", "2i", 0.1619, 0.2299, 0.0298], ["Br", "2i", 0.4754, 0.6331, 0.1846]], "relaxed_in": "r²SCAN+rVV10", "starting_structure": "a measured one from the Crystallography Open Database"}, "values": {"mean_charges_e": {"C": 0.2, "H": 0.05, "N": -1.31, "I": 0.28, "Br": -0.04}, "charges_of_unlike_sites_e": {"C1": -0.05, "C2": 0.35, "C3": 0.5, "C4": -0.16, "C5": 0.35, "C6": -0.03, "C7": -0.04, "C8": -0.03, "C9": 0.54, "C10": 0.53, "N1": -1.28, "N2": -1.33}, "mean_basin_volumes_Å3": {"C": 9.8, "H": 6.5, "N": 12.6, "I": 41.0, "Br": 32.7}}, "ground_state": {"method": "r²SCAN+rVV10", "program": "our DFT code", "energy_above_hull_meV_per_atom": 332, "magnetic_order": "none"}, "run_times": {"this_property": ["Our DFT code, r²SCAN+rVV10 single point with Bader charges (50 atoms, 80 k-points): 41 s on 16 vCPUs (AMD EPYC)."]}}